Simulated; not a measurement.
{"formula": "Ag2ZnZr2F14", "space_group": "C2/m", "property": "phonon spectrum", "method": {"name": "harmonic phonons by finite displacements in r²SCAN", "program": "Our DFT code for the forces and phonopy 4.13 for the interpolation, with our own scripts for the force constants and sums", "known_error": "In our tests of r²SCAN, 11 of 136 crystals with a measured structure had an imaginary mode, and in 7 crystals whose lowest mode was at 20i to 73i cm⁻¹, VASP's lay within 9 cm⁻¹ of it."}, "notes": ["Its magnetic state has less symmetry than its space group, as has any distortion that comes with it, which can split modes, and where it makes two kinds of one named point, the softer is listed.", "The LO–TO splitting is from Born charges and ε∞ found by perturbation theory in our DFT code with PBEsol+U, on the crystal as relaxed in PBEsol+U, with a U of 5 eV on Ag, so the longitudinal modes and the highest frequency are less sure than the rest.", "The optical frequencies at Γ are without the shift of the longitudinal modes.", "The zone's boundary is listed only where a wave doubles the cell.", "A negative frequency is an imaginary one.", "Wavevectors q are in the reciprocal axes of the conventional cell.", "The remaining notes are on the crystal's structure and ground state.", "r²SCAN can choose the wrong magnetic order, or give one to a crystal that really has none."], "caution": "Some of these results are doubtful; see the notes after them.", "values": {"has_imaginary_modes": null, "highest_frequency_cm-1": 639, "optical_frequencies_at_gamma_cm-1": [20, 43, 55, 66, 67, 73, 74, 80, 88, 99, 102, 107, 135, 143, 148, 150, 151, 154, 155, 187, 192, 193, 198, 206, 206, 218, 218, 225, 233, 248, 258, 271, 284, 292, 298, 320, 339, 361, 368, 381, 385, 395, 421, 431, 447, 452, 454, 464, 472, 509, 531, 574, 618, 622], "highest_longitudinal_frequency_at_gamma_cm-1": 637, "frequencies_at_zone_boundary_cm-1": {"q = (1/2, 1/2, 1/2)": [-14, 49, 59, 59, 69, 75, 84, 87, 102, 103, 110, 111, 117, 124, 131, 135, 136, 142, 144, 159, 161, 162, 170, 171, 180, 184, 201, 207, 210, 217, 228, 229, 245, 249, 264, 266, 271, 301, 309, 318, 354, 364, 368, 395, 408, 432, 453, 464, 470, 473, 484, 499, 528, 529, 596, 603, 624], "q = (0, 0, 1/2)": [10, 33, 51, 53, 57, 61, 63, 64, 69, 71, 74, 87, 91, 94, 111, 114, 148, 150, 150, 154, 161, 182, 187, 188, 190, 199, 206, 207, 213, 215, 225, 233, 236, 263, 267, 294, 315, 317, 324, 332, 366, 377, 378, 390, 399, 416, 435, 454, 454, 457, 466, 508, 516, 572, 579, 617, 639], "q = (1/2, 1/2, 0)": [37, 38, 53, 53, 66, 70, 89, 93, 97, 107, 113, 113, 118, 124, 129, 132, 141, 142, 147, 149, 155, 162, 165, 173, 179, 194, 205, 209, 214, 223, 225, 234, 236, 249, 249, 266, 272, 299, 315, 334, 334, 361, 384, 395, 398, 440, 458, 458, 468, 474, 488, 502, 509, 528, 604, 610, 623], "q = (1, 0, 0)": [40, 44, 57, 72, 80, 80, 83, 86, 91, 97, 98, 104, 104, 114, 118, 128, 139, 146, 149, 151, 154, 156, 173, 180, 183, 186, 192, 194, 200, 205, 215, 225, 262, 279, 283, 296, 307, 319, 320, 332, 364, 371, 378, 378, 399, 416, 439, 451, 458, 459, 471, 515, 517, 530, 580, 599, 619], "q = (1, 0, 1/2)": [47, 53, 54, 56, 59, 68, 89, 90, 90, 90, 106, 106, 109, 119, 122, 130, 132, 137, 147, 148, 161, 162, 166, 168, 182, 194, 200, 203, 205, 211, 213, 235, 251, 281, 283, 291, 305, 310, 319, 340, 359, 367, 382, 384, 393, 432, 439, 442, 451, 461, 470, 514, 521, 526, 583, 598, 620]}, "dispersion_cm-1": {"(ζ, 0, 0)": {"ζ = 0": [0, 0, 0, 20, 43, 55, 66, 67, 74, 75, 80, 88, 99, 102, 109, 137, 143, 148, 150, 152, 155, 155, 192, 193, 198, 203, 206, 209, 218, 225, 227, 233, 248, 259, 271, 289, 292, 299, 320, 339, 365, 368, 381, 385, 395, 422, 431, 447, 452, 459, 464, 479, 522, 574, 608, 618, 634], "ζ = 1/2*": [34, 42, 45, 48, 53, 68, 69, 69, 83, 84, 96, 101, 108, 111, 112, 130, 130, 137, 150, 154, 156, 164, 172, 181, 188, 196, 201, 209, 210, 219, 223, 229, 256, 265, 279, 286, 300, 310, 322, 336, 361, 363, 381, 389, 395, 422, 428, 456, 457, 464, 474, 495, 526, 527, 600, 615, 625], "ζ = 1": [40, 44, 57, 72, 80, 80, 83, 86, 91, 97, 98, 104, 104, 114, 118, 128, 139, 146, 149, 151, 154, 156, 173, 180, 183, 186, 192, 194, 200, 205, 215, 225, 262, 279, 283, 296, 307, 319, 320, 332, 364, 371, 378, 378, 399, 416, 439, 451, 458, 459, 471, 515, 517, 530, 580, 599, 619]}, "(0, ζ, 0)": {"ζ = 0": [0, 0, 0, 20, 45, 55, 66, 67, 73, 74, 82, 90, 99, 102, 107, 135, 144, 148, 150, 151, 154, 177, 187, 192, 193, 198, 206, 206, 218, 219, 225, 233, 248, 258, 271, 284, 292, 299, 320, 339, 361, 381, 384, 395, 401, 421, 431, 447, 454, 464, 472, 509, 531, 558, 574, 618, 622], "ζ = 1/2*": [36, 52, 53, 61, 71, 77, 90, 96, 96, 101, 104, 110, 113, 119, 126, 129, 134, 146, 157, 158, 159, 162, 165, 179, 182, 192, 199, 211, 212, 216, 219, 228, 238, 248, 253, 266, 277, 301, 317, 321, 352, 362, 373, 390, 413, 436, 459, 464, 472, 474, 496, 497, 511, 532, 581, 617, 619], "ζ = 1": [40, 44, 57, 72, 80, 80, 83, 86, 91, 97, 98, 104, 104, 114, 118, 128, 139, 146, 149, 151, 154, 156, 173, 180, 183, 186, 192, 194, 200, 205, 215, 225, 262, 279, 283, 296, 307, 319, 320, 332, 364, 371, 378, 378, 399, 416, 439, 451, 458, 459, 471, 515, 517, 530, 580, 599, 619]}, "(0, 0, ζ)": {"ζ = 0": [0, 0, 0, 20, 43, 55, 66, 67, 74, 80, 80, 88, 99, 102, 107, 139, 143, 148, 150, 153, 155, 157, 192, 193, 193, 198, 206, 209, 218, 219, 225, 233, 248, 258, 271, 292, 299, 320, 321, 339, 368, 372, 381, 385, 395, 431, 436, 447, 452, 464, 464, 500, 511, 574, 575, 618, 636], "ζ = 1/4*": [15, 21, 32, 41, 48, 52, 65, 68, 75, 77, 80, 88, 90, 95, 112, 126, 146, 148, 149, 156, 157, 171, 189, 191, 192, 198, 206, 209, 216, 217, 225, 235, 240, 264, 266, 293, 306, 318, 323, 337, 367, 375, 378, 392, 393, 424, 435, 449, 455, 460, 466, 505, 512, 572, 578, 617, 637], "ζ = 1/2": [10, 33, 51, 53, 57, 61, 63, 64, 69, 71, 74, 87, 91, 94, 111, 114, 148, 150, 150, 154, 161, 182, 187, 188, 190, 199, 206, 207, 213, 215, 225, 233, 236, 263, 267, 294, 315, 317, 324, 332, 366, 377, 378, 390, 399, 416, 435, 454, 454, 457, 466, 508, 516, 572, 579, 617, 639]}}, "density_of_states": {"bin_width_cm-1": 40, "percent_of_modes": [2, 10, 12, 12, 10, 10, 6, 5, 4, 6, 3, 7, 4, 2, 2, 4], "percent_imaginary": "<0.1"}, "mean_frequency_cm-1": null, "zero_point_energy_meV_per_atom": null, "vibrational_entropy_J_per_K_mol_atoms": null, "isochoric_heat_capacity_J_per_K_mol_atoms": null}, "structure": {"cell": {"a": 9.021, "b": 6.643, "c": 9.157, "beta": 91}, "sites": [["Ag", "4i", 0.1915, 0, 0.3881], ["Zn", "2a", 0, 0, 0], ["Zr", "4i", 0.392, 0, 0.7946], ["F", "2b", 0, 0.5, 0], ["F", "2c", 0, 0, 0.5], ["F", "4i", 0.1926, 0, 0.8866], ["F", "4i", 0.4011, 0, 0.2871], ["F", "8j", 0.0847, 0.202, 0.1428], ["F", "8j", 0.1835, 0.32, 0.3796]], "relaxed_in": "r²SCAN", "starting_structure": "a calculated one from the Materials Project"}, "ground_state": {"method": "r²SCAN", "program": "our DFT code", "energy_above_hull_meV_per_atom": 7, "magnetic_order": "antiferromagnetic"}, "notes_on_the_results": {"notes": ["The force constants are from frozen waves at 8 distinct wavevectors, on a superlattice that is at least 11 Å across. One more wave was calculated, where the interpolation was imaginary. One further wave was calculated apart, and the interpolation doesn't use it.", "It isn't settled whether any mode is imaginary. The lowest calculated mode is 14i cm⁻¹ at q = (1/2, 1/2, 1/2). That mode's stiffness is within the calculation's noise of zero. It has 98% of its kinetic energy on F. F moves furthest.", "The sums over the modes don't count as values, since they need every mode to be real, which is in doubt. With every imaginary mode taken as a real one of the same size, the sums over the zone give a mean frequency of 256 cm⁻¹, a zero-point energy of 47.5 meV per atom, and at 298 K an entropy of 27.7 and a heat capacity of 21.4 J/(K·mol of atoms).", "The forces are those of its calculated antiferromagnetic order at 0 K.", "The dispersion's lines are in the reciprocal axes of the conventional cell, and run from Γ up to the wave that doubles the primitive cell. A point with * is interpolated, which is least sure for the lowest branches, and can make a real mode imaginary. At ζ = 0 the longitudinal modes have their shift for that direction. The moments make some equivalent directions unlike. Each line is only one of those, and its indices don't say which. Here the interpolation may well make the lowest modes too soft.", "The remaining notes are on the crystal's structure and ground state.", "Without a U, the gap in r²SCAN of a compound with moments on an open d shell can be several times too narrow."]}, "run_times": {"this_property": ["Our DFT code, r²SCAN single point, 342 runs (spin-polarised): from 30 s (38 atoms, 48 k-points) to 12 min (190 atoms, 12 k-points) on 16 vCPUs, summing to 15 h.", "Our DFT code, PBEsol+U single point, 3 runs (38 atoms, spin-polarised): from 11 s (16 k-points) to 38 s (72 k-points) on 16 vCPUs (AMD EPYC), summing to 61 s.", "Our DFT code, PBEsol+U search for the lowest filling of the orbitals (38 atoms, 6 k-points, spin-polarised, light settings): 34 s on 4 vCPUs (AMD EPYC).", "Our DFT code, PBEsol+U relaxation (38 atoms, 16 k-points, spin-polarised, 5 steps): 22 s on 16 vCPUs (AMD EPYC).", "Our DFT code, PBEsol+U single point with band energies, 3 runs (38 atoms, 72 k-points, spin-polarised): from 51 s (bands at 30 k-points) to 85 s (bands at 104 k-points) on 16 vCPUs (AMD EPYC), summing to 3.1 min.", "Our DFT code, PBEsol+U DFPT permittivity and Born charges with their ground state (38 atoms, 36 k-points, further k-points of its own for the field's response, spin-polarised): 2.1 min on 16 vCPUs (AMD EPYC).", "phonopy, phonon spectrum and thermal properties from given force constants (19 atoms): 8 s on 4 vCPUs (AMD EPYC).", "phonopy, phonon density of states from given force constants (19 atoms): 4 s on 4 vCPUs (AMD EPYC).", "phonopy, phonon dispersion from given force constants (19 atoms): 2 s on 4 vCPUs (AMD EPYC).", "Together these used 234 vCPU-hours."]}}